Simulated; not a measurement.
{"title": "The residual resistivity of amorphous Co50W50", "composition, at.%": {"Co": 50.0, "W": 50.0}, "series": ["The residual resistivity of amorphous Co–W"], "method": "The Kubo–Greenwood formula, summed by our own script on the levels and velocities of plane-wave PAW DFT in VASP 6.6.1, in PBEsol, r²SCAN and LDA, all on structures that PBEsol relaxed at 400 eV on 2×2×2 k-points. Each method has one self-consistent run on each cell, on 8 other inequivalent k-points, at 400 eV, with a Gaussian smearing of 0.1 eV and the PBE PAW datasets Co and W. The moments are collinear and began parallel, but were free to turn over, and no other magnetic order was tried. Each spin's resistivity is fitted alone, and the two are combined in parallel, as if no spin flipped. PBEsol comes first, since r²SCAN tends to overestimate metals' moments. Since weak moments are easily lost, each run's charge first settled without spin, and moments of 0.8 μB on each Co then had 20 steps of plain mixing, before Pulay's. The atoms' relaxation lacked that care, and may have had smaller moments or none. A periodic cell conducts perfectly by itself, so each one's conductivity, as a mean over directions, was summed with an added scattering rate η of 0.1 to 0.5 eV (a Lorentzian's half width), and fitted to 1/(ρ + aη) + cη. The result is the cells' mean ρ, and the extrapolation is our own. The atoms are at rest, so it leaves out phonons, as well as grain boundaries, surfaces, spin–orbit coupling and localisation beyond the cell.", "structures found by": "Three glasses of 140 atoms in a cube were quenched on the learned potential PET-MAD-XS, which has no spin, with every mass set to 40 u. Each random packing was held at 4200 K for 4 ps, cooled to 1260 K at a fixed volume, in 20 ps, and then further at zero pressure. The learned potential PET-MAD relaxed its atoms, and PBEsol then relaxed those and its volume. That is a far faster quench than any real one, and a deposited film may be less dense, differently ordered, partly crystalline or of several phases.", "our tests": "We haven't tested the size of the glass's cell, or the speed of its quench.", "lab check": "This method missed its lab check on glasses. r²SCAN (or PBEsol, for one with moments) was off by a factor of 1.5 on average, where our limit for passing is 1.35, against the measured resistivities of 14 amorphous alloys of transition metals with Si, Al or N. It was too low for 12 of them, and sevenfold too low for the richest in Si. It also put two of Ti with Si in the wrong order, among three pairs that differ only in composition. All were of two elements, only one had N, and none had Cu, Ru, Rh, Ir, B, C, O or two transition metals.", "doubts": ["Its moments began parallel, and its electrons' spins never flip. Unaligned moments or spin–orbit coupling could raise the value. r²SCAN tends to overestimate metals' moments."], "results": {"r²SCAN": {"the residual resistivity, in µΩ·cm": 139, "the same from each cell alone, µΩ·cm": [134, 143, 140], "the same from η of 0.2 to 0.6 eV, µΩ·cm": 138, "the same for each spin alone, along the starting moments and against them, as a mean over the cells with spin, µΩ·cm": [260, 300]}, "LDA": {"the residual resistivity, in µΩ·cm": 121, "the same from each cell alone, µΩ·cm": [119, 124, 118], "the same from η of 0.2 to 0.6 eV, µΩ·cm": 120, "the same for each spin alone, along the starting moments and against them, as a mean over the cells with spin, µΩ·cm": [240, 240]}}, "the methods' range, as % of their mean": 14, "each element's rough share of the states at the Fermi level within the atoms' spheres, in PBEsol, %": {"Co": 63, "W": 37}, "the first cell": {"vectors, Å": [[12.18, 0.0, 0.0], [0.0, 12.18, 0.0], [0.0, 0.0, 12.18]]}, "run_times": ["melting and quenching, on the learned potential PET-MAD-XS, 3 runs (140 atoms): 1,301 to 1,303 s each on 4 vCPUs (AMD EPYC).", "relaxations with the learned potential PET-MAD, and not DFT, 3 runs (140 atoms): 32 to 51 s each on 4 vCPUs (Intel Xeon).", "PBEsol test for moments, in VASP, 3 runs (140 atoms): 1,644 to 2,267 s each on 32 vCPUs (AMD EPYC).", "PBEsol relaxation, in VASP, 9 runs (140 atoms): 1,239 to 7,847 s each on 32 vCPUs (AMD EPYC, Intel Xeon).", "r²SCAN single point with optical matrix elements, in VASP, 3 runs (140 atoms): 5,320 to 12,418 s each on 32 vCPUs (AMD EPYC).", "PBEsol single point with optical matrix elements, in VASP, 3 runs (140 atoms): 5,269 to 5,733 s each on 32 vCPUs (AMD EPYC, Intel Xeon).", "LDA single point with optical matrix elements, in VASP, 3 runs (140 atoms): 2,390 to 4,979 s each on 32 vCPUs (AMD EPYC, Intel Xeon)."]}